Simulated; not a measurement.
{"formula": "C8H12Cl4FeN6", "space_group": "P-1", "property": "effective masses", "method": {"name": "r²SCAN+rVV10 without spin–orbit coupling or phonons, as the bare bands' conductivity masses, averaged over each edge's carriers at 300 K", "program": "The DFT code and BoltzTraP2 26.3.1"}, "notes": ["A carrier's mass is the harmonic mean over directions.", "The distance to the next band is the least at one k-point, among the states within 0.1 eV of the edge.", "The moments are held in their order, which a real crystal may have lost at 300 K. Another order, even of nearly the same energy, can halve or double a heavy mass.", "Values are capped at 50 mₑ. A heavier mass is only rough, and the interpolation's noise can make it far too light.", "The remaining notes are on the crystal's structure and ground state.", "Without a U, the gap in r²SCAN+rVV10 of a compound with moments on an open d shell can be several times too narrow.", "r²SCAN+rVV10 can choose the wrong magnetic order, or give one to a crystal that really has none."], "caution": "Some of these results are doubtful; see the notes after them.", "structure": {"cell": {"a": 7.131, "b": 7.208, "c": 7.864, "alpha": 114.82, "beta": 110.24, "gamma": 97.71}, "sites": [["Fe", "1a", 0, 0, 0], ["C", "2i", 0.2445, 0.3067, 0.4749], ["C", "2i", 0.3789, 0.7676, 0.4704], ["C", "2i", 0.41, 0.4077, 0.67], ["C", "2i", 0.4465, 0.1366, 0.3291], ["N", "2i", 0.1995, 0.8096, 0.4443], ["N", "2i", 0.2637, 0.1701, 0.3034], ["N", "2i", 0.4043, 0.6308, 0.3049], ["H", "2i", 0.0762, 0.7461, 0.3004], ["H", "2i", 0.0948, 0.3348, 0.4495], ["H", "2i", 0.1885, 0.9172, 0.5731], ["H", "2i", 0.2812, 0.5557, 0.1575], ["H", "2i", 0.403, 0.5214, 0.8093], ["H", "2i", 0.4621, 0.0298, 0.1922], ["Cl", "2i", 0.1193, 0.6869, 0.9153], ["Cl", "2i", 0.2176, 0.1506, 0.8728]], "relaxed_in": "r²SCAN+rVV10", "starting_structure": "a measured one from the Crystallography Open Database"}, "values": {"electron_mass_mₑ": 13, "electron_masses_by_direction_mₑ": {"at 9° from [101]": 5.6, "at 13° from [110]": 25, "at 7° from [1−1−1]": "over 50"}, "electron_density_of_states_mass_mₑ": 9.8, "effective_density_of_conduction_states_at_300_K_per_cm3": 7.8e+20, "distance_to_the_next_conduction_band_of_its_spin_eV": 0.15, "hole_mass_mₑ": 14, "hole_masses_by_direction_mₑ": {"at 17° from [101]": 5.5, "at 14° from a": 30, "normal to the ac plane": "over 50"}, "hole_density_of_states_mass_mₑ": 9.9, "effective_density_of_valence_states_at_300_K_per_cm3": 7.8e+20, "distance_to_the_next_valence_band_of_its_spin_eV": 1.05}, "ground_state": {"method": "r²SCAN+rVV10", "program": "dft", "energy_above_hull_meV_per_atom": 159, "magnetic_order": "antiferromagnetic"}, "notes_on_the_results": {"notes": ["Electrons: 5.62 mₑ at 9° from [101], 24.8 at 13° from [110] and 50 at 7° from [1−1−1], with a harmonic mean of 12.6. Their density-of-states mass, with all bands and valleys, is 9.85 mₑ. At the edge's own wavevector, the next band of its spin lies 0.27 eV higher. Among the states within 0.1 eV of the edge, that vertical distance falls to about 0.15 eV.", "Holes: 5.53 mₑ at 17° from [101], 30.2 at 14° from a and 4600 normal to the ac plane, with a harmonic mean of 14.0. Their density-of-states mass, with all bands and valleys, is 9.92 mₑ. At the edge's own wavevector, the next band of its spin lies 1.18 eV lower. Among the states within 0.1 eV of the edge, that vertical distance falls to about 1.05 eV.", "The gap of these bands, 0.69 eV, is well under HSE06's, 1.76, but HSE06 can overstate the gaps of such compounds, so either may be the nearer.", "The magnetic cell is twice as large as the crystal's primitive cell. That folds the bands, so the next band can be the same one, brought from another wavevector."], "on_the_method": {"known_error": "We have no test on magnets or on crystals of molecules or on bands as narrow as its electrons' and holes', whose masses depend strongly on the functional, and whose real carriers often hop as small polarons."}}, "run_times": {"this_property": ["r²SCAN+rVV10 single point with band energies, 5 runs (62 atoms, 75 k-points, spin-polarised): from 26 s (bands at 1 k-point) to 2.9 min (bands at 320 k-points) on 16 vCPUs (AMD EPYC), summing to 8.7 min.", "BoltzTraP2, band interpolation and Boltzmann transport (62 atoms, 6 bands, 278 irreducible k-points): 4 s on 4 vCPUs (AMD EPYC).", "Together these used 2.3 vCPU-hours."]}}